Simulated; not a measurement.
{"formula": "Tl6TeS2", "space_group": "P31m", "property": "band gap", "method": {"name": "HSE06, without phonons or spin–orbit coupling, but for the values that name the coupling", "program": "dft", "known_error": "In our tests on 56 compounds of Tl, Pb or Bi, HSE06 without spin–orbit coupling missed the measured gap by 0.5 eV on average, and was usually too wide."}, "notes": ["HSE06's band edges were sought on its k-mesh, at points where the ground state's bands lie at or near their edges, and where its own levels pointed to a narrower gap. So a place that symmetry doesn't fix is usually taken from those bands, and is only rough.", "The change that spin–orbit coupling makes to the gap is from HSE06 made self-consistent with it.", "In our tests on 16 gaps under 4 eV, HSE06 with the coupling was 0.2 eV narrower than measured on average, and it can be 1 eV narrower in an ionic crystal.", "Coordinates of k are in the reciprocal axes of the conventional cell."], "caution": "The crystal's structure or ground state is in some doubt; see the notes after the results.", "structure": {"cell": {"a": 7.201, "c": 6.153}, "sites": [["Tl", "3c", 0.2858, 0, 0], ["Tl", "3c", 0.5718, 0, 0.4592], ["Te", "1a", 0, 0, 0.5743], ["S", "2b", "1/3", "2/3", 0.782]], "relaxed_in": "r²SCAN+rVV10", "starting_structure": "a calculated one, made by putting other elements into a structure from the Materials Project or the Crystallography Open Database and relaxing it with the learned potential PET-OMat"}, "values": {"band_gap_eV": 1.26, "gap_type": "indirect", "valence_top_at": "near k = (0.64, −0.3, 0.49)", "conduction_bottom_at": "near k = (0.08, 0, 0)", "least_direct_gap_eV": 1.44, "least_direct_gap_at": "L", "band_gap_with_spin_orbit_eV": 1.05, "least_direct_gap_with_spin_orbit_eV": 1.19}, "ground_state": {"method": "r²SCAN+rVV10", "program": "dft", "energy_above_hull_meV_per_atom": 7, "band_gap_eV": 1.07, "band_gap_with_spin_orbit_eV": 0.88, "magnetic_order": "none"}, "notes_on_the_results": {"notes": ["The remaining notes are on the crystal's structure and ground state.", "The crystal's relaxation moved far from the starting structure."]}, "run_times": {"this_property": ["HSE06 single point with band energies, 2 runs (9 atoms): 41 s (3×3×3 k-mesh, bands at 5 k-points) and 1.7 min (80 k-points, bands at 8 k-points) on 16 vCPUs (Intel Xeon).", "HSE06+SOC single point with band energies (9 atoms, 3×3×3 k-mesh, bands at 5 k-points): 2.9 min on 16 vCPUs (AMD EPYC).", "Together these used 85 vCPU-minutes."]}}